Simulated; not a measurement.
{"material": "Fe(110) on HfC(110) (rock salt structure)", "family": "metal films on conducting carbides and nitrides", "design": {"metal": "Fe(110)", "substrate": "HfC(110)"}, "interface": "Fe(110) on HfC(110) (rock salt structure)", "metal_structure": "bcc", "model": "A clean film on a clean face, at 0 K. It is strained to a common cell with at least six of its atoms to a layer, and never to a smaller one or a multiple of that, even where the two lattices match, so it usually meets the face at many different sites. The work of adhesion is the work to part them, or twice the metal's surface energy if that is less. The contact angle follows from it by the Young–Dupré equation.", "method": "r²SCAN+rVV10 with PAW at 450 eV, in the DFT code. The learned potential PET-MAD searched for the face's reconstruction and the film's placing, and DFT relaxed the lowest that it found, with the ceramic's lower half held and the film's outer layers rigid. There is no dipole correction. The ceramic's surface energy is that of the lowest reconstruction that PET-MAD found in short searches of the face's smallest cell and of larger ones, by r²SCAN+rVV10, with its own PAW datasets and a smooth cutoff centred on 390 eV. It was relaxed on the slab's top, and the underside's share was taken off, so that the value is for a slab with it on both faces. A longer search might lower it. Each material's crystal, the ceramic's surface energy, the metal's and an insulator's band edges were calculated once beforehand, and aren't among this design's timed runs. The crystals and edges are from the DFT code, and a surface energy whose method isn't given above is from the DFT code.", "check_against_measurements": {"summary": "The work of adhesion was compared with published wetting, mostly read at second hand (Samsonov 1980, Xiao 1996, Nicholas 1998, Frage 2002, and others). Nearly all is of liquid drops, whose works were divided by 0.78, the median ratio of the liquids' measured tensions to the calculated surface energies. Only six pairs on these crystals were scored, too few for a verdict. Changes between Ag, Cu, Co and Ni on TiN were 0.89 J/m² off, against 1.68 for predicting none. The one change of substrate was 2.7 J/m² off, against a single doubtful angle for Co on ZrN, so the least change is supported only for a change of metal. On TiN and TiC, Ag, Cu, Co and Sn came out 0.5 to 1.2 J/m² too high. Pairs that reacted in the laboratory or were disputed were left out, though some are allowed here, such as Co on TiC. The angle was not scored, and the height is unchecked. Those six are all on the rock salt structure. Two that were found later, Cu on Mo₂C and Ag on Ti₂SnC, were missed by 0.1 and 0.2 J/m². The second was calculated to wet fully, so its value is just twice silver's surface energy. The other structures are unchecked, as are films of Sb, Bi and compounds.", "properties": {"work of adhesion": {"bar": "missed, with an error in a change of 1.30 J/m² where at most 0.45 was allowed, on 4 independent changes where 8 were needed", "least_change_taken_as_resolved": "1.5 J/m²"}}}, "warnings": ["PET-MAD has no spin and distorts iron films, so this placing is little better than random. A defect left in the film can lower the work by about 0.25 J/m².", "The pair was screened for reactions by a potential with no spin, which can miss this metal's."], "caution": "Some of these results are doubtful; see the notes after them.", "work_of_adhesion_J_per_m2": null, "work_to_part_J_per_m2": null, "work_to_part_before_sides_relax_J_per_m2": null, "work_to_part_by_PET_MAD_J_per_m2": null, "given_back_as_sides_relax_J_per_m2": null, "contact_angle_degrees": null, "metal_surface_energy_J_per_m2": 2.84, "ceramic_surface_energy_mean_of_both_faces_J_per_m2": 3.9, "first_layer_above_highest_ceramic_atom_angstrom": 1.9, "first_layer_to_nearest_ceramic_atom": {"Fe–C": {"least_angstrom": 1.93, "mean_angstrom": 2.64, "film_atoms": 8, "film_atoms_near_the_least": 4, "near_means_within_angstrom": 0.35}, "Fe–Hf": {"least_angstrom": 2.56, "mean_angstrom": 2.83, "film_atoms": 8, "film_atoms_near_the_least": 4, "near_means_within_angstrom": 0.35}}, "in_the_top_angstrom_of_a_cell_of_the_bare_face": "1 C and 1 Hf, for the reconstruction under the film", "area_angstrom2": 45.5, "film_principal_strains": [-0.0067, -0.0067], "angle_as_laid_between_film_shortest_in_plane_bond_and_face_shortest_repeat_degrees": 0.0, "k_mesh": [5, 3, 1], "structure_relaxed_by_PET_MAD": {"cell_angstrom": [[3.274, 4.63, 0.0], [-6.548, 4.63, 0.0], [0.0, 0.0, 25.098]], "elements": ["C", "C", "C", "Hf", "Hf", "Hf", "C", "C", "C", "Hf", "Hf", "Hf", "C", "C", "C", "Hf", "Hf", "Hf", "C", "C", "C", "Hf", "Hf", "Hf", "C", "C", "C", "Hf", "Hf", "Hf", "Fe", "Fe", "Fe", "Fe", "Fe", "Fe", "Fe", "Fe", "Fe", "Fe", "Fe", "Fe", "Fe", "Fe", "Fe", "Fe", "Fe", "Fe", "Fe", "Fe", "Fe", "Fe", "Fe", "Fe", "Fe", "Fe", "Fe", "Fe", "Fe", "Fe", "Fe", "Fe"], "positions_angstrom": [[-3.274, 6.945, 5.5], [0.0, 2.315, 5.5], [0.0, 6.945, 5.5], [-3.274, 4.631, 5.58], [-0.0, 0.001, 5.58], [-0.0, 4.631, 5.58], [-1.638, 4.631, 7.022], [-4.912, 4.631, 7.022], [1.637, 4.631, 7.022], [-1.637, 6.946, 7.056], [1.637, 2.316, 7.056], [-1.637, 2.316, 7.056], [-3.274, 6.945, 8.716], [-0.0, 2.315, 8.716], [-3.274, 2.315, 8.716], [-3.274, 4.63, 8.716], [0.0, 0.0, 8.716], [0.0, 4.63, 8.716], [-1.648, 4.631, 10.343], [-4.904, 4.662, 10.365], [1.639, 4.597, 10.388], [-1.622, 6.947, 10.323], [1.638, 2.321, 10.342], [-1.656, 2.307, 10.326], [-3.043, 6.955, 12.071], [-0.242, 2.318, 12.08], [-0.001, 6.949, 12.028], [-3.274, 4.653, 11.893], [0.035, -0.005, 11.901], [-0.033, 4.609, 11.884], [-1.631, 9.38, 14.151], [-1.346, 6.966, 13.329], [-5.185, 11.593, 13.308], [-4.132, 9.389, 14.244], [-3.798, 6.955, 13.725], [0.875, 9.37, 14.259], [-6.529, 9.417, 14.338], [-2.756, 11.545, 13.732], [-0.537, 10.468, 15.806], [-0.118, 7.91, 15.615], [-4.184, 12.514, 15.634], [-2.98, 10.472, 15.802], [-2.579, 7.91, 15.623], [-1.346, 5.918, 15.771], [-5.424, 10.558, 15.772], [-5.011, 7.918, 15.721], [-2.049, 9.634, 17.58], [-1.23, 7.319, 17.58], [-5.323, 11.949, 17.58], [-4.504, 9.634, 17.58], [-3.686, 7.319, 17.58], [0.407, 9.634, 17.58], [-6.96, 9.634, 17.58], [-2.867, 11.949, 17.58], [-1.23, 10.791, 19.598], [-0.412, 8.476, 19.598], [-4.504, 13.106, 19.598], [-3.686, 10.791, 19.598], [-2.867, 8.476, 19.598], [-2.049, 6.161, 19.598], [-6.141, 10.791, 19.598], [-5.323, 8.476, 19.598]]}, "structure_relaxed_by_DFT": {"cell_angstrom": [[3.274, 4.63, 0.0], [-6.548, 4.63, 0.0], [0.0, 0.0, 25.098]], "elements": ["C", "C", "C", "Hf", "Hf", "Hf", "C", "C", "C", "Hf", "Hf", "Hf", "C", "C", "C", "Hf", "Hf", "Hf", "C", "C", "C", "Hf", "Hf", "Hf", "C", "C", "C", "Hf", "Hf", "Hf", "Fe", "Fe", "Fe", "Fe", "Fe", "Fe", "Fe", "Fe", "Fe", "Fe", "Fe", "Fe", "Fe", "Fe", "Fe", "Fe", "Fe", "Fe", "Fe", "Fe", "Fe", "Fe", "Fe", "Fe", "Fe", "Fe", "Fe", "Fe", "Fe", "Fe", "Fe", "Fe"], "positions_angstrom": [[-3.274, 6.945, 5.5], [0.0, 2.315, 5.5], [0.0, 6.945, 5.5], [-3.274, 4.631, 5.58], [-0.0, 0.001, 5.58], [-0.0, 4.631, 5.58], [-1.638, 4.631, 7.022], [-4.912, 4.631, 7.022], [1.637, 4.631, 7.022], [-1.637, 6.946, 7.056], [1.637, 2.316, 7.056], [-1.637, 2.316, 7.056], [-3.274, 6.945, 8.716], [0.0, 2.315, 8.716], [-3.274, 2.315, 8.716], [-3.274, 4.63, 8.716], [0.0, 0.0, 8.716], [0.0, 4.63, 8.716], [-1.637, 4.626, 10.339], [-4.914, 4.653, 10.371], [1.645, 4.6, 10.376], [-1.628, 6.938, 10.301], [1.637, 2.312, 10.339], [-1.643, 2.312, 10.312], [-3.11, 6.942, 12.062], [-0.137, 2.319, 12.055], [0.007, 6.942, 11.945], [-3.277, 4.649, 11.867], [0.008, 0.002, 11.911], [-0.003, 4.602, 11.866], [-1.892, 9.191, 14.262], [-1.413, 6.933, 13.246], [-5.138, 11.56, 13.301], [-4.499, 9.317, 14.293], [-3.703, 6.914, 13.914], [0.562, 9.201, 14.374], [-6.918, 9.417, 14.394], [-2.798, 11.601, 13.905], [-1.076, 10.404, 16.172], [-0.386, 8.021, 16.168], [-4.458, 12.65, 16.145], [-3.502, 10.402, 16.184], [-2.834, 8.052, 16.169], [-1.89, 5.811, 16.183], [-5.94, 10.427, 16.221], [-5.274, 8.042, 16.165], [-1.924, 9.215, 18.212], [-1.106, 6.9, 18.212], [-5.198, 11.53, 18.212], [-4.38, 9.215, 18.212], [-3.561, 6.9, 18.212], [0.532, 9.215, 18.212], [-6.835, 9.215, 18.212], [-2.743, 11.53, 18.212], [-1.106, 10.373, 20.23], [-0.287, 8.057, 20.23], [-4.38, 12.688, 20.23], [-3.561, 10.373, 20.23], [-2.743, 8.057, 20.23], [-1.924, 5.742, 20.23], [-6.017, 10.373, 20.23], [-5.198, 8.057, 20.23]]}, "notes_on_the_results": {"warnings": ["The film wasn't laid on the reconstruction whose surface energy is given, but on a costlier one. On the lower one its height, its structure and any barrier could differ a good deal."], "why_null": "Values of work_of_adhesion_J_per_m2, work_to_part_J_per_m2, work_to_part_before_sides_relax_J_per_m2, work_to_part_by_PET_MAD_J_per_m2, given_back_as_sides_relax_J_per_m2 and contact_angle_degrees that aren't known to be sound are left out."}, "run_times": ["search of a film's placings with PET-MAD (62 atoms): 73 s on 16 vCPUs (AMD EPYC).", "r²SCAN+rVV10 relaxation of a slab, 6 runs (30 to 62 atoms): 25 to 916 s each on 16 vCPUs (AMD EPYC, Intel Xeon)."]}